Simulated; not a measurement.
{"formula": "AgCuHgGeS4", "space_group": "I-4", "property": "shifts of the vibrations at Γ with pressure", "method": {"name": "harmonic modes at Γ, from force constants by perturbation theory in r²SCAN, in cells with 1% less and more volume, with the shape and atoms relaxed", "program": "The DFT code, with our own scripts for the modes and their slopes", "known_error": "In our tests on 14 insulators without moments, half of 62 measured slopes, all under 10 cm⁻¹ per GPa, were met within 0.4, and nine in ten within 1.1."}, "notes": ["A Grüneisen parameter is −d ln ν/d ln V, and a slope is that times the frequency over the bulk modulus, both at zero pressure and 0 K.", "Under 50 cm⁻¹ neither a Grüneisen parameter nor a slope counts as a value, since a small error in the forces can change them much.", "In our tests, two codes' Grüneisen parameters differed by up to 0.15 for lines above 170 cm⁻¹, and mostly by up to 0.4 for those from 90 to 150, and none under 90 was compared. For a line near 90 cm⁻¹ that pressure softens fast, they were −5.9 and −4.4.", "Polar modes are taken at their transverse frequencies.", "The values leave out spin–orbit coupling.", "The remaining notes are on the crystal's structure and ground state.", "r²SCAN puts Cu's and Ag's filled d levels too high, so such a compound's gap is typically 0.6 to 1.1 eV too narrow, and can close."], "values": {"highest_mode_slope_cm-1_per_GPa": 7.7, "highest_mode_gruneisen_parameter": 1.45, "least_gruneisen_parameter_of_modes_from_50_cm-1": 0.3, "modes": [{"frequency_cm-1": 32, "symmetry": "E", "allowed_in": "Raman and infrared", "gruneisen_parameter": null, "slope_cm-1_per_GPa": null, "kinetic_energy_and_motion": "Hg 45%, Ag 35%"}, {"frequency_cm-1": 45, "symmetry": "B", "allowed_in": "Raman and infrared", "gruneisen_parameter": null, "slope_cm-1_per_GPa": null, "kinetic_energy_and_motion": "Hg 60%, Ge 17%"}, {"frequency_cm-1": 55, "symmetry": "B", "allowed_in": "Raman and infrared", "gruneisen_parameter": 0.3, "slope_cm-1_per_GPa": 0.3, "kinetic_energy_and_motion": "Ag 53%, Cu 29%"}, {"frequency_cm-1": 87, "symmetry": "E", "allowed_in": "Raman and infrared", "gruneisen_parameter": 1.2, "slope_cm-1_per_GPa": 1.5, "kinetic_energy_and_motion": "Cu 37%, Ag 30%, Ge 17%"}, {"frequency_cm-1": 135, "symmetry": "E", "allowed_in": "Raman and infrared", "gruneisen_parameter": 2.0, "slope_cm-1_per_GPa": 3.9, "kinetic_energy_and_motion": "Cu 32%, Ge 28%, S 20%"}, {"frequency_cm-1": 143, "symmetry": "B", "allowed_in": "Raman and infrared", "gruneisen_parameter": 2.2, "slope_cm-1_per_GPa": 4.5, "kinetic_energy_and_motion": "Cu 51%, S 19%, Ge 17%"}, {"frequency_cm-1": 227, "symmetry": "E", "allowed_in": "Raman and infrared", "gruneisen_parameter": 1.6, "slope_cm-1_per_GPa": 5.3, "kinetic_energy_and_motion": "S 81%"}, {"frequency_cm-1": 243, "symmetry": "B", "allowed_in": "Raman and infrared", "gruneisen_parameter": 0.95, "slope_cm-1_per_GPa": 3.4, "kinetic_energy_and_motion": "S 79%, Ge 16%"}, {"frequency_cm-1": 250, "symmetry": "E", "allowed_in": "Raman and infrared", "gruneisen_parameter": 2.04, "slope_cm-1_per_GPa": 7.4, "kinetic_energy_and_motion": "S 80%; stretches Cu–S"}, {"frequency_cm-1": 254, "symmetry": "A", "allowed_in": "Raman", "gruneisen_parameter": 1.56, "slope_cm-1_per_GPa": 5.8, "kinetic_energy_and_motion": "S 100%"}, {"frequency_cm-1": 274, "symmetry": "A", "allowed_in": "Raman", "gruneisen_parameter": 1.54, "slope_cm-1_per_GPa": 6.2, "kinetic_energy_and_motion": "S 100%"}, {"frequency_cm-1": 292, "symmetry": "B", "allowed_in": "Raman and infrared", "gruneisen_parameter": 1.74, "slope_cm-1_per_GPa": 7.4, "kinetic_energy_and_motion": "S 91%; stretches Cu–S"}, {"frequency_cm-1": 337, "symmetry": "A", "allowed_in": "Raman", "gruneisen_parameter": 1.45, "slope_cm-1_per_GPa": 7.1, "kinetic_energy_and_motion": "S 100%; stretches Ge–S"}, {"frequency_cm-1": 349, "symmetry": "E", "allowed_in": "Raman and infrared", "gruneisen_parameter": 1.57, "slope_cm-1_per_GPa": 8.0, "kinetic_energy_and_motion": "S 73%, Ge 27%; stretches Ge–S"}, {"frequency_cm-1": 366, "symmetry": "B", "allowed_in": "Raman and infrared", "gruneisen_parameter": 1.45, "slope_cm-1_per_GPa": 7.7, "kinetic_energy_and_motion": "S 69%, Ge 30%; stretches Ge–S"}], "bulk_modulus_GPa": 69, "percent_change_of_axes_for_1_percent_of_volume": {"a": 0.29, "c": 0.42}}, "structure": {"cell": {"a": 5.632, "c": 10.804}, "sites": [["Ag", "2a", 0, 0, 0], ["Cu", "2b", 0, 0, 0.5], ["Hg", "2c", 0, 0.5, 0.25], ["Ge", "2d", 0, 0.5, 0.75], ["S", "8g", 0.2051, 0.2579, 0.6237]], "relaxed_in": "r²SCAN", "starting_structure": "a calculated one from the Open Quantum Materials Database"}, "ground_state": {"method": "r²SCAN", "program": "dft", "energy_above_hull_meV_per_atom": 6, "magnetic_order": "none"}, "notes_on_the_results": {"notes": ["A separate calculation of its harmonic spectrum, by frozen waves, found no imaginary mode at its own wavevectors."]}, "run_times": {"this_property": ["r²SCAN relaxation in a fixed cell, 7 runs (8 atoms, 245 k-points): from 7 s (1 step) to 15 s (3 steps) on 16 vCPUs (AMD EPYC), summing to 69 s.", "r²SCAN DFPT Γ-point phonons with their ground state, 4 runs (8 atoms): from 33 s (245 k-points) to 89 s (864 k-points) on 16 vCPUs (AMD EPYC), summing to 4.8 min.", "Together these used 95 vCPU-minutes."]}}